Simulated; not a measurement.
{"formula": "AuGaTe2", "space_group": "P1", "property": "Mössbauer parameters", "of": {"nucleus": "197Au"}, "method": {"name": "r²SCAN+rVV10", "program": "dft", "known_error": "Those of linear gold(I) were 11 to 38% too small, and those of square-planar gold(III) up to 1.9 mm/s off, most of all where the measured one is near zero."}, "notes": ["Spin–orbit coupling is left out, which can move the gradients at and beside Au and Te. In our tests it moved some heavy elements' by next to nothing, and Bi's in Bi₂Se₃ by over half.", "The remaining notes are on the crystal's structure and ground state.", "Without spin–orbit coupling, a narrow gap in r²SCAN+rVV10 of a compound of Sb, Te, Hg or Tl can be too wide as well as too narrow."], "caution": "The crystal's structure or ground state is in some doubt; see the notes after the results.", "values": {"sites": {"Au": {"isomer_shift_mm_per_s": null, "quadrupole_splitting_mm_per_s": 4.12, "Vzz_1e21_V_per_m2": 38.8, "asymmetry": 0.11, "Vzz_axis": "at 62° to its shortest bond (to Ga)"}}}, "structure": {"cell": {"a": 4.31, "b": 4.782, "c": 5.886, "alpha": 90.92, "beta": 91.19, "gamma": 85.56}, "sites": [["Au", "1a", 0, 0, 0], ["Ga", "1a", 0.3808, 0.5982, 0.1069], ["Te", "1a", 0.4563, 0.2251, 0.7877], ["Te", "1a", 0.8656, 0.6863, 0.3591]], "relaxed_in": "r²SCAN+rVV10", "starting_structure": "a calculated one from the Alexandria database"}, "ground_state": {"method": "r²SCAN+rVV10", "program": "dft", "energy_above_hull_meV_per_atom": 86, "magnetic_order": "none"}, "notes_on_the_results": {"notes": ["The parameters are for atoms at rest. Velocities are for the γ ray of 77.3 keV. The splitting has the sign of eQVzz, for the ground level's tabulated quadrupole moment Q of +547 mb (Stone, IAEA, INDC(NDS)-0833, 2021).", "At Au the isomer shift comes out as +1.76 mm/s.", "By Löwdin's projections in the DFT code, Au's d orbitals hold 9.67 electrons, and dxy + dx²−y² − (dxz + dyz)/2 − dz² is −0.12, with z along the axis of Vzz. These counts move charge from anions to cations, so they compare only between sites with like neighbours, and to about 0.03 electron. A positive imbalance makes Vzz more positive, but uneven p orbitals, which aren't counted, often outweigh it.", "The isomer shift is against a source in Pt, from the density at the nucleus by a straight line that is fitted to the measured shifts of 12 sites. It misses those by nearly a fifth of their range, so the shift isn't given as a value.", "The remaining notes are on the crystal's structure and ground state.", "Another structure of this formula, one built by analogy with a form of AuAlTe₂, in space group Ibam, lies 83 meV per atom below the crystal.", "We don't give the band gap with spin–orbit coupling, which is in doubt."]}, "run_times": {"this_property": ["r²SCAN+rVV10 single point with electric field gradients (4 atoms, 320 k-points): 35 s on 4 vCPUs (Intel Xeon).", "r²SCAN+rVV10 single point (4 atoms, 320 k-points): 52 s on 4 vCPUs (Intel Xeon).", "Together these used 5.8 vCPU-minutes."]}}